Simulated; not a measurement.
{"formula": "HfCo", "space_group": "Cmcm", "property": "relaxed structure and formation energy", "method": {"name": "r²SCAN", "program": "our DFT code", "known_error": "On magnetic metals in our tests, it missed measured formation enthalpies by 0.08 eV per atom and volumes by 2% on average. Its competing phases and elements may have used any of our builds. Put on one zero, their energies agreed within 0.13 meV per atom in nine of ten, but about one magnetic run in fifty ended in another state."}, "notes": ["A learned potential took the relaxation's first steps, and DFT finished it. No distortion of lower symmetry was looked for, except any that an order of spins or orbitals brings, so the crystal may be unstable against one.", "The values with spin–orbit coupling rest on a further run, with no atom moved and the spins started along c. All the others leave it out. In our tests on six compounds, our DFT code and VASP differed by 0.01 eV per atom on average in the coupling's effect on the formation energy.", "The hull is built from a list of measured and predicted phases of these elements, in the same method. Most of those were relaxed by a learned potential and then loosely by DFT, which in a few left the potential's cell as it was.", "In our tests the cohesive energies of 22 transition metals missed by 0.4 eV per atom on average, and a compound carries its elements' errors in proportion.", "The states at the Fermi level are averaged over about 0.1 eV.", "A label such as Hf1 counts that element's sites, in the structure's order.", "The formation energy is relative to hcp Hf and ferromagnetic fcc Co (lower in r²SCAN than its usual form).", "r²SCAN puts the magnetic metals Cr, Fe and Co too low in energy beside many of their compounds, so one that has been made can seem unstable, most of all where that element is among its competing phases. In our tests, the formation energies of CoSb, Co₂P, Zr₂Co, HfCo₂, FeGe, FeSi and Cr₃Si lay about 0.1 to 0.2 eV per atom above measured ones, but those of Pt's alloys with Cr or Fe (CrPt₃, FePt, FePt₃ and Fe₃Pt) lay about as far below.", "r²SCAN can give a metal moments that are too large, or that the real one lacks, and can choose the wrong order."], "structure": {"cell": {"a": 3.154, "b": 18.591, "c": 4.319}, "sites": [["Hf", "4c", 0, 0.0607, 0.25], ["Hf", "4c", 0, 0.8075, 0.25], ["Co", "4c", 0, 0.4375, 0.25], ["Co", "4c", 0, 0.669, 0.25]], "relaxed_in": "r²SCAN", "before_relaxation": {"source": "a calculated one from the Open Quantum Materials Database", "space_group": "Cmcm", "cell": {"a": 3.198, "b": 18.8, "c": 4.165}, "sites": [["Hf", "4c", 0, 0.0614, 0.25], ["Hf", "4c", 0, 0.8059, 0.25], ["Co", "4c", 0, 0.4423, 0.25], ["Co", "4c", 0, 0.6675, 0.25]]}}, "values": {"formation_energy_eV_per_atom": -0.334, "energy_above_hull_meV_per_atom": 78, "cohesive_energy_eV_per_atom": 5.88, "band_gap_eV": 0.0, "states_at_fermi_level_per_eV_per_atom": 0.33, "unenhanced_sommerfeld_coefficient_mJ_per_K2_per_mol_of_atoms": 0.78, "density_g_per_cm3": 12.46, "volume_Å3_per_atom": 15.83, "magnetic_order": "antiferromagnetic", "kind_of_order_is_decided_in_this_method": true, "net_moment_μB_per_formula_unit": 0.0, "formation_energy_with_spin_orbit_eV_per_atom": -0.345, "band_gap_with_spin_orbit_eV": 0.0, "states_at_fermi_level_with_spin_orbit_per_eV_per_atom": 0.34, "dimensions_of_bonding": 3, "is_polar": false, "nearest_neighbours_Å": {"Hf–Co": 2.56}, "neighbours": {"Hf1": "8 Co (2 at 2.56, 4 at 2.67 and 2 at 2.78 Å) and 6 Hf (2 at 3.12, 2 at 3.15 and 2 at 3.27 Å)", "Hf2": "7 Co (1 at 2.57, 4 at 2.71 and 2 at 2.89 Å) and 8 Hf (2 at 3.15, 2 at 3.27 and 4 at 3.42 Å)", "Co1": "8 Hf (4 at 2.67, 2 at 2.78 and 2 at 2.89 Å) and 6 Co (2 at 2.93, 2 at 3.15 and 2 at 3.17 Å)", "Co2": "7 Hf (2 at 2.56, 1 at 2.57 and 4 at 2.71 Å) and 2 Co at 2.93 Å"}, "lowest_mixture_of_other_formulas": [{"formula": "HfCo2", "space_group": "Fd-3m", "share_of_atoms": 0.5, "formation_energy_eV_per_atom": -0.276, "structure_is_from": "the Materials Project"}, {"formula": "Hf2Co", "space_group": "I4/mcm", "share_of_atoms": 0.5, "formation_energy_eV_per_atom": -0.205, "structure_is_by_analogy": true}], "energy_above_that_mixture_meV_per_atom": -94}, "measured": ["Measured on HfCo (Pm-3m): formation enthalpy -85.7 kJ/mol, or -0.444 eV per atom (by direct synthesis calorimetry).", "Measured on HfCo (Pm-3m): formation enthalpy -0.4923 eV/atom (experimental value quoted from Guo and Kleppa).", "Measured on CoHf (Pm-3m): formation enthalpy -85.6 kJ/mol (298 K, direct synthesis calorimetry).", "Measured on HfCo (Pm-3m): volume 15.84 Å³/atom (diffraction)."], "notes_on_the_results": {"notes": ["The crystal lies 78 meV per atom above another structure of this formula, a measured one (COD 1525530) in space group Pm-3m. That structure has a formation energy of −0.412 eV per atom and 15.9 Å³ per atom, and is listed with 2 atoms in its primitive cell. On its own mesh of k-points, that structure's gap is zero in r²SCAN.", "The relaxed crystal is itself among the listed phases, one from OQMD."]}, "run_times": {"relaxation_and_ground_state": ["The learned potential PET-OMat, first guess at the structure, which DFT may not use (8 atoms): 9 s on 4 vCPUs (AMD EPYC).", "Our DFT code, r²SCAN single point, 10 runs (8 atoms): from 20 s (400 k-points, light settings) to 1.8 min (400 k-points, spin-polarised, light settings) on 4 vCPUs, summing to 9.9 min.", "Our DFT code, r²SCAN single point, 14 runs (spin-polarised): from 11 s (16 atoms, 200 k-points, light settings) to 58 s (16 atoms, 225 k-points, light settings) on 16 vCPUs, summing to 6.8 min.", "Our DFT code, r²SCAN relaxation, 3 runs (spin-polarised): from 25 s (8 atoms, 384 k-points, 7 steps) to 75 s (16 atoms, 144 k-points, 8 steps) on 16 vCPUs (AMD EPYC), summing to 2.3 min.", "Our DFT code, r²SCAN single point, with its SCF unconverged (16 atoms, 200 k-points, spin-polarised, light settings): 3.5 min on 16 vCPUs (AMD EPYC).", "Our DFT code, r²SCAN single point (16 atoms, 200 k-points, spin-polarised, light settings): 3.2 min on 32 vCPUs (AMD EPYC).", "Our DFT code, r²SCAN single point (16 atoms, 240 k-points, spin-polarised, light settings): 69 s on 16 vCPUs (AMD EPYC).", "Our DFT code, r²SCAN single point with band energies (16 atoms, 352 k-points, bands at 198 k-points, spin-polarised): 71 s on 16 vCPUs (AMD EPYC).", "Our DFT code, r²SCAN single point with density of states (16 atoms, 70 k-points, 560-point k-mesh for the density of states, spin-polarised): 50 s on 16 vCPUs (Intel Xeon).", "Our DFT code, r²SCAN+SOC single point with density of states (16 atoms, 70 k-points, 560-point k-mesh for the density of states): 3.9 min on 16 vCPUs (Intel Xeon).", "Together these used 7.6 vCPU-hours."]}}